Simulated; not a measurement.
{"formula": "YScSn", "space_group": "P4/nmm", "property": "optical response and colour of a metal", "method": {"name": "r²SCAN", "program": "dft", "known_error": "In our tests on 21 metals, its reflectance near 633 nm missed the measured one by 4 percentage points in the median, but by 19 to 28 in copper, TiN and AuAl₂, and in an earlier test by 38 in VN."}, "notes": ["The spectrum is that of independent particles, without local fields or spin–orbit coupling. The free electrons' damping isn't calculated, but taken as 0.1 eV. The transitions between bands are smeared by 0.1 eV, and their lifetimes, which would smooth peaks and dips, are left out.", "A reflectance is a flat surface's at normal incidence, and the colour is that of its mirror reflection in daylight. They and ε are means over polarisations. The film is free-standing and has that mean ε, and the sunlight is AM1.5G. The sphere is far smaller than the wavelength, and a value for a range is a mean over photon energy.", "The lowest plasmon is taken as the first energy at which ε₁ rises through zero with an ε₂ under 2, or under 5 if that zero is sharp. The strongest peak of energy loss can lie far higher. Over 8 eV ε₁ often grazes zero, so the plasmon can be many eV wide, and another zero could have counted. Its energy hasn't been tested against measurement."], "values": {"unscreened_plasma_energy_of_free_electrons_eV": 2.21, "least_unscreened_plasma_energy_over_polarisations_eV": 2.02, "polarisation_of_plasmon_and_onset": "across c", "lowest_plasmon_eV": 13.57, "interband_onset_eV": null, "reflectance_percent": {"450 nm": 48, "550 nm": 49, "633 nm": 51, "650 nm": 52}, "permittivity_at_633_nm": {"ε1": 3.3, "ε2": 20}, "interband_ε2": {"0.5 eV": 26, "0.75 eV": 20, "1 eV": 12, "1.25 eV": 15, "1.5 eV": 15, "2 eV": 19, "3 eV": 7.8, "5 eV": 9.6}, "colour_CIELAB": {"L*": 76, "a*": 0, "b*": 2, "C*": 2}, "sunlight_absorbed_by_an_opaque_piece_percent": 53, "daylight_through_a_10_nm_film_percent": 27, "width_of_hyperbolic_range_eV": 0.0, "absorption_of_a_small_sphere_in_water_um2_per_um3": {"400 to 700 nm": 19, "700 to 1350 nm": 4.6}, "mean_interband_ε2_from_800_to_2500_nm": 17}, "structure": {"origin_choice": 2, "cell": {"a": 4.417, "c": 8.152}, "sites": [["Y", "2c", 0.25, 0.25, 0.3453], ["Sc", "2a", 0.75, 0.25, 0], ["Sn", "2c", 0.25, 0.25, 0.7381]], "relaxed_in": "r²SCAN", "starting_structure": "a calculated one from the Open Quantum Materials Database"}, "ground_state": {"method": "r²SCAN", "program": "dft", "energy_above_hull_meV_per_atom": 12, "magnetic_order": "none"}, "notes_on_the_results": {"notes": ["The free electrons' plasma energy is 2.21 eV (2.3 across c and 2.0 along c). The plasmon is given for light polarised across c, where the crystal conducts best. That polarisation's ε₁ first rises through zero at 0.75 eV, but with an ε₂ of 18 that is too damped to count as a plasmon. The lowest zero that is sharp, or has little loss, is the plasmon at 13.57 eV.", "Up to 8 eV, the mean ε₂ of the transitions between bands has local peaks of 22 at 1.8 eV and 10 at 5.2 eV. For light polarised across c, the ε₂ of the transitions between bands is already over 1 at 0.3 eV, the lowest energy that is looked at, so no onset is given. A clear window, in which it stays under 1 just above the plasmon, is looked for only where the plasmon lies under 5 eV.", "At 633 nm, by axis, ε is 5.5 + 19i across c and −1.3 + 21i along c. Depending on the polarisation, it reflects 49% across c and 56% along c, a contrast of 6 points by the unrounded values.", "Between 0.5 and 5 eV, a small sphere of it in water absorbs with its most prominent peak at 3.42 eV, where its cross-section for each volume is 37 μm² per μm³ and ε is 0.62 + 7.1i for the polarisation that absorbs most. The sphere's plasmon needs ε₁ near −3.5 and a small ε₂.", "From 1.90 eV to 2.57 eV, ε₁ is negative for one polarisation and positive for another, and that is the widest of several such stretches. But to count as hyperbolic it has to be larger in size than ε₂ in both, and no such range is 0.05 eV wide. Within that stretch it comes nearest at 2.35 eV, where ε is 4.5 + 17i across c and −3.7 + 13i along c.", "The remaining notes are on the crystal's structure and ground state.", "The crystal lies 12 meV per atom above another structure of this formula, one built by analogy with a form of AcScSn, in space group I4/mmm."]}, "run_times": {"this_property": ["r²SCAN single point with independent-particle optics (6 atoms, 384 k-points, 192-point k-mesh for the optics, 103 bands, k·p interpolation between the k-points): 52 s on 4 vCPUs (AMD EPYC)."]}}